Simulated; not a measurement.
{"formula": "BaPt4Ga4", "space_group": "P4_2/nmc", "property": "optical response and colour of a metal", "method": {"name": "r²SCAN", "program": "dft", "known_error": "In our tests on 21 metals, its reflectance near 633 nm missed the measured one by 4 percentage points in the median, but by 19 to 28 in copper, TiN and AuAl₂, and in an earlier test by 38 in VN."}, "notes": ["The spectrum is that of independent particles, without local fields or spin–orbit coupling. The free electrons' damping isn't calculated, but taken as 0.1 eV. The transitions between bands are smeared by 0.1 eV, and their lifetimes, which would smooth peaks and dips, are left out.", "A reflectance is a flat surface's at normal incidence, and the colour is that of its mirror reflection in daylight. They and ε are means over polarisations. The film is free-standing and has that mean ε, and the sunlight is AM1.5G. The sphere is far smaller than the wavelength, and a value for a range is a mean over photon energy.", "The lowest plasmon is taken as the first energy at which ε₁ rises through zero with an ε₂ under 2, or under 5 if that zero is sharp. The strongest peak of energy loss can lie far higher. Over 8 eV ε₁ often grazes zero, so the plasmon can be many eV wide, and another zero could have counted. Its energy hasn't been tested against measurement."], "values": {"unscreened_plasma_energy_of_free_electrons_eV": 4.04, "least_unscreened_plasma_energy_over_polarisations_eV": 3.62, "polarisation_of_plasmon_and_onset": "across c", "lowest_plasmon_eV": 11.99, "interband_onset_eV": null, "reflectance_percent": {"450 nm": 52, "550 nm": 63, "633 nm": 63, "650 nm": 63}, "permittivity_at_633_nm": {"ε1": -8.4, "ε2": 19}, "interband_ε2": {"0.5 eV": 83, "0.75 eV": 60, "1 eV": 48, "1.25 eV": 41, "1.5 eV": 26, "2 eV": 18, "3 eV": 8.9, "5 eV": 6.2}, "plasmonic_quality_−ε1/ε2_at_633_nm": 0.45, "colour_CIELAB": {"L*": 83, "a*": -2, "b*": 9, "C*": 9}, "sunlight_absorbed_by_an_opaque_piece_percent": 35, "daylight_through_a_10_nm_film_percent": 28, "width_of_hyperbolic_range_eV": 0.0, "absorption_of_a_small_sphere_in_water_um2_per_um3": {"400 to 700 nm": 22, "700 to 1350 nm": 4.3}, "mean_interband_ε2_from_800_to_2500_nm": 50}, "structure": {"origin_choice": 2, "cell": {"a": 6.45, "c": 8.321}, "sites": [["Ba", "2a", 0.75, 0.25, 0.75], ["Pt", "8g", 0.25, 0.0445, 0.5676], ["Ga", "8g", 0.25, -0.0021, 0.8712]], "relaxed_in": "r²SCAN", "starting_structure": "a calculated one from the Alexandria database"}, "ground_state": {"method": "r²SCAN", "program": "dft", "energy_above_hull_meV_per_atom": 55, "magnetic_order": "none"}, "notes_on_the_results": {"notes": ["The free electrons' plasma energy is 4.04 eV (4.2 across c and 3.6 along c). The plasmon is given for light polarised across c, where the crystal conducts best. That polarisation's ε₁ first rises through zero at 5.38 eV, but with an ε₂ of 5.0 that is too damped to count as a plasmon. With such a loss a zero counts only if its width is under a fifth of its energy, and this one's width is 4.44 eV. The lowest zero that is sharp, or has little loss, is the plasmon at 11.99 eV.", "For light polarised across c, the ε₂ of the transitions between bands is already over 1 at 0.3 eV, the lowest energy that is looked at, so no onset is given. A clear window, in which it stays under 1 just above the plasmon, is looked for only where the plasmon lies under 5 eV.", "At 633 nm, depending on the polarisation, it reflects 66% across c and 58% along c, a contrast of 8 points.", "The absorption of a small sphere of it in water has no strong, clear peak between 0.5 and 5 eV, but rises to 71 μm² per μm³ by 5 eV. The sphere's plasmon needs ε₁ near −3.5 and a small ε₂.", "From 3.23 eV to 3.94 eV, ε₁ is negative for one polarisation and positive for another, and that is the widest of several such stretches. But to count as hyperbolic it has to be larger in size than ε₂ in both, and no such range is 0.05 eV wide. Within that stretch it comes nearest at 3.72 eV, where ε is −1.8 + 8.3i across c and 1.0 + 9.2i along c."]}, "run_times": {"this_property": ["r²SCAN single point with independent-particle optics (18 atoms, 192 k-points, 48-point k-mesh for the optics, 286 bands, k·p interpolation between the k-points): 2.6 min on 4 vCPUs (AMD EPYC)."]}}